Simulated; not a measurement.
{"formula": "NiZr2Se4", "space_group": "C2/m", "property": "Bader charges", "method": {"name": "r²SCAN, with Bader's analysis of the density", "program": "our DFT code", "known_error": "In our tests on over 100 crystals, our DFT code's and VASP's mean charges of an element differed by 0.01 e in the median, and by about 0.3 e at most, in perchlorates, where our DFT code's match a calculation with all the electrons."}, "notes": ["A Bader charge is not an oxidation state: in a salt it's usually smaller, and in an alloy it also counts how the atoms share the space.", "Our own script averages the atoms' charges, and gives any maximum of the density on a bond between two like atoms of a non-metal or metalloid to those atoms.", "Electrons between the atoms, as in an electride, count as an atom's unless the density has a maximum there.", "The remaining notes are on the crystal's structure and ground state.", "Without a U, r²SCAN can turn an insulating sulfide or selenide with moments into a metal, as r²SCAN did GaV₄S₈ in our tests, though most such metals had no gap in HSE06 either.", "r²SCAN can give a metal moments that are too large, or that the real one lacks, and can choose the wrong order."], "caution": "The crystal's structure or ground state is in some doubt; see the notes after the results.", "structure": {"cell": {"a": 13.798, "b": 3.725, "c": 6.448, "beta": 117.74}, "sites": [["Ni", "2a", 0, 0, 0], ["Zr", "4i", 0.2545, 0, 0.2494], ["Se", "4i", 0.1144, 0, 0.7871], ["Se", "4i", 0.3838, 0, 0.7197]], "relaxed_in": "r²SCAN", "starting_structure": "a calculated one from the Materials Project"}, "values": {"mean_charges_e": {"Ni": 0.49, "Zr": 1.85, "Se": -1.05}, "mean_basin_volumes_Å3": {"Ni": 11.8, "Zr": 13.8, "Se": 26.8}}, "ground_state": {"method": "r²SCAN", "program": "our DFT code", "energy_above_hull_meV_per_atom": 99, "magnetic_order": "antiferromagnetic"}, "notes_on_the_results": {"notes": ["The remaining notes are on the crystal's structure and ground state.", "Another structure of this formula, one built by analogy with a form of NiZr₂S₄, in space group Cm, lies 72 meV per atom below the crystal."]}, "run_times": {"this_property": ["Our DFT code, r²SCAN single point with Bader charges (14 atoms, 384 k-points, spin-polarised): 2.4 min on 16 vCPUs (Intel Xeon)."]}}